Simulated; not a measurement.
{"formula": "Zr2TeSe2", "space_group": "C2/c", "property": "optical response and colour of a metal", "method": {"name": "r²SCAN", "program": "dft", "known_error": "In our tests on 21 metals, its reflectance near 633 nm missed the measured one by 4 percentage points in the median, but by 19 to 28 in copper, TiN and AuAl₂, and in an earlier test by 38 in VN."}, "notes": ["The spectrum is that of independent particles, without local fields or spin–orbit coupling. The free electrons' damping isn't calculated, but taken as 0.1 eV. The transitions between bands are smeared by 0.1 eV, and their lifetimes, which would smooth peaks and dips, are left out.", "A reflectance is a flat surface's at normal incidence, and the colour is that of its mirror reflection in daylight. They and ε are means over polarisations. The film is free-standing and has that mean ε, and the sunlight is AM1.5G. The sphere is far smaller than the wavelength, and a value for a range is a mean over photon energy. The dip is the lowest clear local minimum from 390 to 750 nm, and its place is only rough.", "The lowest plasmon is taken as the first energy at which ε₁ rises through zero with an ε₂ under 2, or under 5 if that zero is sharp. The strongest peak of energy loss can lie far higher. Over 8 eV ε₁ often grazes zero, so the plasmon can be many eV wide, and another zero could have counted. Its energy hasn't been tested against measurement."], "structure": {"cell": {"a": 6.787, "b": 11.606, "c": 6.767, "beta": 111.28}, "sites": [["Zr", "8f", 0.2282, 0.0856, 0.5018], ["Te", "4e", 0, 0.5989, 0.25], ["Se", "4e", 0, 0.2537, 0.25], ["Se", "4e", 0, 0.9096, 0.25]], "relaxed_in": "r²SCAN", "starting_structure": "a calculated one from the Alexandria database"}, "values": {"unscreened_plasma_energy_of_free_electrons_eV": 3.27, "least_unscreened_plasma_energy_over_polarisations_eV": 2.41, "polarisation_of_plasmon_and_onset": "in the direction in which the crystal conducts best", "lowest_plasmon_eV": 18.46, "interband_onset_eV": null, "reflectance_percent": {"450 nm": 37, "550 nm": 30, "633 nm": 28, "650 nm": 28}, "permittivity_at_633_nm": {"ε1": 4.1, "ε2": 6.5}, "dip_in_reflectance": {"wavelength_nm": 650, "reflectance_percent": 28}, "interband_ε2": {"0.5 eV": 21, "0.75 eV": 23, "1 eV": 18, "1.25 eV": 14, "1.5 eV": 9.4, "2 eV": 6.4, "3 eV": 11, "5 eV": 7.3}, "colour_CIELAB": {"L*": 62, "a*": 1, "b*": -8, "C*": 8}, "sunlight_absorbed_by_an_opaque_piece_percent": 57, "daylight_through_a_10_nm_film_percent": 49, "width_of_hyperbolic_range_eV": 0.0, "absorption_of_a_small_sphere_in_water_um2_per_um3": {"400 to 700 nm": 14, "700 to 1350 nm": 12}, "mean_interband_ε2_from_800_to_2500_nm": 17}, "ground_state": {"method": "r²SCAN", "program": "dft", "energy_above_hull_meV_per_atom": 86, "magnetic_order": "none"}, "notes_on_the_results": {"notes": ["The free electrons' plasma energy is 3.27 eV (4.1 at 33° from c, 3.1 at 11° from a and 2.4 along b). The plasmon is given for light polarised in the direction in which the crystal conducts best. That polarisation's ε₁ first rises through zero at 1.61 eV, but with an ε₂ of 4.8 that is too damped to count as a plasmon. With such a loss a zero counts only if its width is under a fifth of its energy, and this one's width is 0.74 eV. The lowest zero that is sharp, or has little loss, is the plasmon at 18.46 eV.", "Up to 8 eV, the mean ε₂ of the transitions between bands has a local peak of 11 at 3.0 eV. For light polarised in the direction in which the crystal conducts best, the ε₂ of the transitions between bands is already over 1 at 0.3 eV, the lowest energy that is looked at, so no onset is given. A clear window, in which it stays under 1 just above the plasmon, is looked for only where the plasmon lies under 5 eV.", "At 633 nm, by axis, ε is 3.2 + 7.6i along b, 4.4 + 4.4i perpendicular to the ab plane and 4.8 + 7.5i along a. Depending on the polarisation, the reflectance runs from 21 to 32%, a contrast of 10 points by the unrounded values.", "Between 0.5 and 5 eV, a small sphere of it in water absorbs with its most prominent peak at 1.60 eV, where its cross-section for each volume is 18 μm² per μm³ and ε is 0.19 + 5.1i for the polarisation that absorbs most. By 5 eV that cross-section has risen further, to 42. The sphere's plasmon needs ε₁ near −3.5 and a small ε₂.", "From 5.60 eV to 7.57 eV, ε₁ is negative for one polarisation and positive for another, and that is the widest of several such stretches. But to count as hyperbolic it has to be larger in size than ε₂ in both, and no such range is 0.05 eV wide. Within that stretch it comes nearest at 6.49 eV, where ε is −1.1 + 5.8i at 31° from a and 1.2 + 6.3i at 52° from c."]}, "run_times": {"this_property": ["r²SCAN single point with independent-particle optics (10 atoms, 256 k-points, 128-point k-mesh for the optics, 162 bands, k·p interpolation between the k-points): 75 s on 16 vCPUs (Intel Xeon)."]}}